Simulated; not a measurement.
{"material": "amorphous SiO₂/largely crystalline HfO₂ with an oxide layer of 75% Ac and 25% Pm", "family": "dipole layers between amorphous silica and largely crystalline hafnia", "design": {"dopant": "Ac", "codopant": "Pm", "share": 25}, "added_cations_1e14_per_cm2": {"Ac": 5.44, "Pm": 1.81}, "method": "Learned potentials made this structure. NEP89 quenched the two films, and PET-MAD relaxed them, and then, with every mass set to 25 u, melted the middle of the stack at 5000 K, held it at 3200 K for 4.5 ps, cooled it to 1400 K in 9 ps and then to 100 K, and relaxed it. r²SCAN in our DFT code at 500 eV (PAW, Γ point, dipole correction) then relaxed it for up to 12 steps, towards 0.12 eV/Å. Atoms tagged 0 stayed where the potentials put them, and those tagged 2 moved as one body. The undoped stacks' and crystalline oxides' values were calculated beforehand in our DFT code, with the same PAW files. A threshold shift is the vacuum step of a blank, which is the same stack with a layer of HfO₂, less this stack's. The learned potential is poor for open 4f shells, so it melted La in place of Pm, and only the DFT relaxation tells the two apart. There Pm is trivalent, with its 4f electrons held in the core, so their levels are left out of the gap.", "check_against_measurements": "This method missed its check: for six elements, differences between mean shifts were 0.32 V off, where 0.25 was allowed and predicting no change gives 0.44. That supports a large change's direction, and not its size. The other quantities are unchecked. No measured shift was compared for Ac. No measured shift was compared for Pm.", "limits": "There is no silicon channel, gate metal or fixed charge, and the layer was put at the interface by hand. The potentials have no explicit long-range electrostatics. PET-MAD's energies favour large dipoles more than r²SCAN's do, so it probably exaggerates differences between layers. The slab's free faces can set its gap. The melt's height is fixed by an assumed volume for each oxide, which the added thickness mostly repeats.", "note": "This is one small glass. Its step scatters from glass to glass by 0.6 to 1.2 V, depending on the layer, so only the mean of many is a prediction. A state's shares are as our DFT code divides it among the atoms, and another division would give other shares.", "caution": "Some of these results are doubtful; see the notes after them.", "zero_of_the_shifts": "The blank only adds HfO₂ to HfO₂, which should shift nothing, yet its vacuum step lies 0.26 ± 0.05 V from that of the stack with no layer, for an unknown cause. So the zero of these shifts is unsure by about that much, and those from the blank were mostly more negative than the measured ones.", "threshold_shift_of_all_cells_V": {"mean": -0.536, "standard_error": 0.059, "cells": 127, "mean_from_the_stack_with_no_layer": -0.267}, "r2SCAN": {"vacuum_step_hafnia_less_silica_eV": -0.739, "slab_gap_eV": 4.182, "highest_filled_state_shares": {"O": 0.94, "Si": 0.01, "Hf": 0.01, "Ac": 0.04, "Pm": 0.0}, "lowest_empty_state_shares": {"O": 0.43, "Si": 0.0, "Hf": 0.54, "Ac": 0.02, "Pm": 0.0}, "threshold_shift_V": -0.145, "largest_force_left_eV_per_angstrom": 0.051, "dopants": {"Ac": {"effective_coordination_number": 5.72, "oxygen_bond_angstrom": 2.566, "share_of_its_oxygens_on_Si": 0.36, "share_of_its_oxygens_on_Hf": 0.61}, "Pm": {"effective_coordination_number": 4.8, "oxygen_bond_angstrom": 2.336, "share_of_its_oxygens_on_Si": 0.5, "share_of_its_oxygens_on_Hf": 0.5}}, "Si_O_Si_bridges": 43, "oxygens_on_one_Si": 10, "O_O_bonds": 0}, "structure_from_the_learned_potentials": {"cell_angstrom": [10.5, 10.5, 30.0], "elements": "O Si O O O O Si O O O Si O O Si O O Si Si Si O O Si O O O Si Si O Si O O O Si O O Si Si O O Si O Si O Si O O O O Si Si O O Si O O Si O O Si O O O O O O O Si O O O Si O O O Hf O O O O O Hf O O Hf O O Hf O O O Hf O O O Hf O O O Hf O Hf O O O O O O O O O O O Hf O O Hf Hf Hf O O Hf O O Hf Hf Hf Hf Hf Hf Hf O O O Hf Hf Hf O O O O O O Hf O Ac O Ac Ac O O O O Pm O O Ac O Ac Pm O Ac O O O", "tags": "01001000101100110111010010110011010010011000100000010010000101110110111111221222111211221221211221211122211212222211212222212122211111112111121211111111111111111111", "positions_angstrom": [[7.891, 5.193, 6.595], [9.257, 1.74, 10.651], [6.822, 0.282, 8.324], [1.609, 0.13, 8.275], [1.749, 1.471, 10.583], [0.536, 1.276, 6.154], [8.693, 3.921, 7.259], [8.406, 7.182, 8.296], [2.413, 6.331, 12.695], [0.491, 7.145, 8.188], [8.922, 4.61, 10.371], [7.739, 1.876, 10.142], [2.058, 3.404, 5.645], [9.74, 7.282, 9.235], [9.796, 6.033, 10.407], [6.209, 6.696, 12.45], [4.563, 2.6, 8.533], [2.688, 7.773, 11.968], [3.708, 3.902, 10.98], [7.473, 4.947, 10.971], [5.439, 8.671, 8.028], [8.621, 9.316, 11.138], [3.94, 5.146, 5.506], [1.858, 6.798, 5.915], [3.046, 5.019, 10.045], [4.308, 0.776, 6.205], [6.04, 5.7, 11.255], [1.325, 8.578, 12.322], [6.03, 9.64, 9.178], [7.02, 7.79, 6.122], [5.991, 10.339, 12.824], [4.007, 8.683, 12.434], [7.302, 1.797, 8.591], [7.255, 9.183, 10.239], [4.41, 7.724, 5.76], [0.564, 7.515, 6.592], [9.292, 3.959, 14.693], [9.622, 7.086, 5.964], [4.414, 2.258, 5.456], [2.336, 1.67, 12.076], [9.183, 0.367, 11.555], [1.221, 1.483, 9.077], [6.127, 2.892, 8.631], [3.434, 6.524, 6.242], [2.781, 3.289, 12.166], [3.928, 3.719, 7.579], [5.436, 10.142, 5.847], [4.317, 1.161, 7.796], [8.194, 6.815, 6.716], [3.628, 3.622, 5.99], [8.135, 2.38, 7.307], [9.751, 8.61, 10.148], [0.884, 2.815, 6.574], [3.536, 6.479, 7.852], [10.105, 1.457, 9.313], [1.424, 10.497, 6.653], [8.848, 4.271, 8.82], [2.868, 0.084, 5.917], [5.616, 8.594, 6.411], [9.554, 3.297, 11.174], [0.703, 9.109, 6.334], [5.096, 4.385, 11.688], [9.298, 1.235, 16.874], [4.897, 10.066, 10.266], [10.112, 3.799, 6.486], [4.006, 2.624, 10.029], [3.711, 6.402, 9.468], [1.507, 2.741, 8.09], [5.304, 6.293, 9.91], [8.612, 8.509, 12.543], [4.695, 10.096, 11.91], [2.972, 7.56, 10.334], [7.827, 4.624, 14.471], [7.89, 5.026, 18.322], [10.076, 0.72, 23.014], [8.329, 10.104, 22.728], [5.614, 9.933, 17.067], [6.577, 9.782, 24.539], [8.327, 7.38, 22.536], [8.324, 2.13, 22.528], [2.671, 5.052, 18.946], [6.287, 3.498, 20.098], [10.364, 1.032, 20.962], [4.826, 8.634, 24.117], [9.646, 4.223, 16.343], [9.137, 7.46, 18.352], [1.325, 8.636, 24.12], [1.325, 4.857, 22.73], [3.709, 0.846, 12.244], [4.825, 10.105, 22.725], [8.325, 3.381, 24.114], [9.43, 9.248, 20.41], [8.326, 4.855, 22.728], [10.237, 7.168, 15.629], [8.09, 4.348, 20.137], [3.077, 2.089, 24.484], [3.08, 7.34, 24.492], [7.06, 6.747, 16.141], [6.576, 5.969, 23.019], [1.684, 6.884, 18.413], [8.766, 6.256, 16.886], [1.728, 9.625, 16.395], [4.824, 4.857, 22.729], [6.572, 7.341, 24.487], [6.575, 2.089, 24.482], [1.307, 1.282, 18.607], [6.565, 8.33, 19.873], [4.822, 7.381, 22.532], [4.646, 1.262, 18.781], [4.824, 2.13, 22.528], [10.072, 2.088, 24.487], [1.325, 10.106, 22.727], [3.075, 0.72, 23.013], [1.322, 7.383, 22.538], [4.619, 5.868, 18.754], [8.497, 0.702, 20.246], [8.327, 8.633, 24.118], [5.626, 9.958, 19.053], [3.074, 9.782, 24.54], [1.322, 2.133, 22.53], [4.824, 3.381, 24.114], [10.077, 9.78, 24.543], [10.073, 7.338, 24.496], [10.464, 2.671, 17.586], [10.075, 5.971, 23.022], [1.481, 2.214, 20.4], [1.324, 3.384, 24.116], [6.578, 0.718, 23.012], [3.074, 5.972, 23.021], [8.441, 7.555, 20.237], [9.545, 5.879, 20.754], [2.997, 0.934, 20.918], [6.472, 0.713, 20.835], [7.347, 0.567, 16.637], [4.962, 7.022, 20.312], [4.803, 2.307, 20.469], [6.575, 4.53, 24.542], [8.916, 2.579, 19.436], [7.99, 10.0, 15.129], [0.917, 3.84, 19.099], [4.785, 3.999, 14.715], [10.075, 4.529, 24.544], [1.458, 7.667, 16.57], [3.074, 4.53, 24.544], [1.625, 8.523, 20.33], [9.04, 2.407, 14.27], [6.562, 8.269, 14.134], [6.438, 2.764, 13.674], [3.195, 3.516, 20.287], [0.007, 4.704, 13.901], [7.609, 0.059, 18.6], [6.43, 2.196, 16.033], [10.446, 6.892, 12.972], [2.725, 6.638, 15.614], [1.271, 2.282, 16.103], [5.692, 4.559, 16.91], [1.333, 1.444, 13.255], [10.314, 0.424, 14.699], [2.977, 1.015, 17.064], [6.752, 6.02, 20.885], [2.479, 4.494, 14.64], [4.014, 8.782, 19.661], [3.042, 6.336, 20.82], [3.273, 4.058, 17.324]]}, "structure_after_r2SCAN": {"cell_angstrom": [10.5, 10.5, 30.0], "elements": "O Si O O O O Si O O O Si O O Si O O Si Si Si O O Si O O O Si Si O Si O O O Si O O Si Si O O Si O Si O Si O O O O Si Si O O Si O O Si O O Si O O O O O O O Si O O O Si O O O Hf O O O O O Hf O O Hf O O Hf O O O Hf O O O Hf O O O Hf O Hf O O O O O O O O O O O Hf O O Hf Hf Hf O O Hf O O Hf Hf Hf Hf Hf Hf Hf O O O Hf Hf Hf O O O O O O Hf O Ac O Ac Ac O O O O Pm O O Ac O Ac Pm O Ac O O O", "tags": "01001000101100110111010010110011010010011000100000010010000101110110111111221222111211221221211221211122211212222211212222212122211111112111121211111111111111111111", "positions_angstrom": [[7.891, 5.193, 6.595], [9.26, 1.742, 10.635], [6.822, 0.282, 8.324], [1.609, 0.13, 8.275], [1.77, 1.438, 10.559], [0.536, 1.276, 6.154], [8.693, 3.921, 7.259], [8.406, 7.182, 8.296], [2.303, 6.48, 12.557], [0.491, 7.145, 8.188], [8.919, 4.626, 10.37], [7.734, 1.87, 10.141], [2.058, 3.404, 5.645], [9.74, 7.282, 9.235], [9.796, 6.05, 10.395], [6.137, 6.764, 12.39], [4.563, 2.6, 8.533], [2.613, 7.935, 11.899], [3.672, 4.005, 10.904], [7.463, 4.987, 10.936], [5.439, 8.671, 8.028], [8.622, 9.3, 11.104], [3.94, 5.146, 5.506], [1.858, 6.798, 5.915], [3.005, 5.131, 10.002], [4.308, 0.776, 6.205], [6.028, 5.758, 11.209], [1.268, 8.758, 12.271], [6.03, 9.64, 9.178], [7.02, 7.79, 6.122], [6.016, 10.45, 12.685], [3.933, 8.85, 12.393], [7.302, 1.797, 8.591], [7.238, 9.175, 10.226], [4.41, 7.724, 5.76], [0.564, 7.515, 6.592], [9.224, 3.925, 14.366], [9.622, 7.086, 5.964], [4.414, 2.258, 5.456], [2.385, 1.767, 12.009], [9.196, 0.354, 11.516], [1.221, 1.483, 9.077], [6.127, 2.892, 8.631], [3.434, 6.524, 6.242], [2.686, 3.404, 12.028], [3.928, 3.719, 7.579], [5.436, 10.142, 5.847], [4.317, 1.161, 7.796], [8.194, 6.815, 6.716], [3.628, 3.622, 5.99], [8.135, 2.38, 7.307], [9.747, 8.65, 10.069], [0.884, 2.815, 6.574], [3.536, 6.479, 7.852], [10.103, 1.461, 9.293], [1.424, 10.497, 6.653], [8.848, 4.271, 8.82], [2.868, 0.084, 5.917], [5.616, 8.594, 6.411], [9.558, 3.299, 11.123], [0.703, 9.109, 6.334], [5.078, 4.438, 11.584], [9.342, 1.17, 16.53], [4.872, 10.124, 10.2], [10.112, 3.799, 6.486], [3.963, 2.693, 9.994], [3.706, 6.504, 9.461], [1.507, 2.741, 8.09], [5.301, 6.361, 9.859], [8.658, 8.458, 12.464], [4.69, 10.203, 11.833], [2.978, 7.704, 10.272], [7.737, 4.566, 14.371], [7.956, 5.03, 17.903], [10.043, 0.75, 22.543], [8.295, 10.134, 22.256], [5.634, 9.844, 16.527], [6.543, 9.812, 24.068], [8.294, 7.41, 22.064], [8.291, 2.161, 22.056], [2.638, 5.061, 18.565], [6.233, 3.492, 19.522], [10.343, 1.006, 20.498], [4.792, 8.664, 23.645], [9.756, 4.22, 15.971], [9.183, 7.472, 17.898], [1.292, 8.666, 23.649], [1.291, 4.888, 22.258], [3.82, 1.042, 12.165], [4.792, 10.135, 22.253], [8.292, 3.412, 23.642], [9.377, 9.216, 19.972], [8.293, 4.885, 22.256], [10.386, 7.16, 15.224], [8.051, 4.325, 19.694], [3.044, 2.119, 24.012], [3.047, 7.37, 24.021], [7.083, 6.784, 15.867], [6.542, 5.999, 22.547], [1.664, 6.891, 18.008], [8.816, 6.233, 16.463], [1.851, 9.655, 16.031], [4.79, 4.887, 22.257], [6.539, 7.371, 24.016], [6.541, 2.12, 24.01], [1.319, 1.266, 18.195], [6.521, 8.292, 19.353], [4.788, 7.412, 22.061], [4.588, 1.202, 18.292], [4.79, 2.161, 22.056], [10.039, 2.118, 24.015], [1.292, 10.136, 22.256], [3.042, 0.75, 22.541], [1.289, 7.414, 22.066], [4.565, 5.857, 18.328], [8.453, 0.666, 19.82], [8.294, 8.664, 23.647], [5.559, 9.892, 18.497], [3.041, 9.812, 24.069], [1.289, 2.163, 22.059], [4.791, 3.412, 23.642], [10.044, 9.81, 24.072], [10.04, 7.368, 24.024], [10.451, 2.656, 17.214], [10.042, 6.002, 22.55], [1.473, 2.216, 19.956], [1.29, 3.414, 23.644], [6.544, 0.748, 22.541], [3.041, 6.002, 22.549], [8.393, 7.524, 19.737], [9.51, 5.881, 20.309], [2.979, 0.911, 20.466], [6.424, 0.738, 20.394], [7.407, 0.595, 16.273], [4.915, 7.026, 19.847], [4.794, 2.267, 19.974], [6.541, 4.56, 24.07], [8.864, 2.546, 19.017], [7.983, 10.004, 14.793], [0.868, 3.834, 18.735], [4.606, 3.735, 14.427], [10.042, 4.559, 24.072], [1.605, 7.689, 16.179], [3.04, 4.56, 24.072], [1.536, 8.632, 19.856], [9.025, 2.373, 13.929], [6.327, 8.35, 14.14], [6.378, 2.621, 13.361], [3.191, 3.492, 19.859], [-0.166, 4.743, 13.494], [7.549, 0.019, 18.198], [6.442, 2.192, 15.744], [10.436, 6.94, 12.835], [2.946, 6.654, 15.377], [1.254, 2.328, 15.754], [5.678, 4.538, 16.494], [1.448, 1.509, 13.218], [10.321, 0.27, 14.345], [2.93, 1.114, 16.616], [6.715, 6.009, 20.424], [2.345, 4.437, 14.474], [3.97, 8.753, 19.154], [3.014, 6.328, 20.394], [3.18, 4.007, 16.97]]}, "notes_on_the_results": {"known_limit": "Where our DFT code holds a lanthanide's 4f shell in the core, it uses pslibrary's PAW files with an added f projector. That projector was set by agreement with VASP, so a repeat in VASP isn't wholly independent. "}, "run_times": ["melt and quench of 2 cells with the learned potential PET-MAD, 64 runs (164 atoms): 2,032 to 6,404 s each on 4 vCPUs (AMD EPYC, Intel Xeon).", "r²SCAN relaxation in our DFT code, 127 runs (164 atoms): 385 to 2,608 s each on 16 vCPUs (AMD EPYC, Intel Xeon).", "HSE06 single point in our DFT code, 4 runs (164 atoms): 927 to 1,540 s each on 16 vCPUs (AMD EPYC)."]}